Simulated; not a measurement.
{"title": "The resistivity that dilute Ti adds to Ru2Al3", "method": "Plane-wave PAW DFT in our DFT code, at 570 eV with a Fermi–Dirac smearing of 0.1 eV. In a small cell of 80 sites, r²SCAN relaxed each defect from one or more shaken starts with no symmetry, and the lowest end was searched for lower electronic and magnetic states in each functional but LAK, which is run without spin, and only where r²SCAN finds no moment. A moment that gains under 0.01 eV is dropped. That form, and up to two within 0.2 eV of it, were then relaxed with their symmetry held in a large cell of 245 sites at the crystal's own lattice, which chose between them. The resistivity is that of a lone defect in the infinite metal, to all orders in the large cell's self-consistent potential (on 3×3×3 k-points), and is averaged over its equivalent sites and orientations. One at.% is one defect for each 100 of the crystal's atoms. PBEsol, RPBE and LAK take the same structure, scaled to their own volume of the crystal. It's the cold, dilute limit, with no phonons, clusters or Kondo effect, and with no spin–orbit coupling unless that is named.", "our tests": "In our r²SCAN tests on about ten symmetric defects in six good metals, a denser mesh or a smearing of 0.04 eV changed the resistivity by at most 2%, and a cell of half the size by at most 4% (or 5% for one very weak scatterer). On 28 impurities' places, about twice as many fresh starts of the same kinds found nothing lower by more than about 0.01 eV, but other kinds of start often did. The functionals' spread is no bound on the error. Where H, B, C, N, O, F, P, S, Cl or Ar stands for a host atom, it was also searched from farther off that site. That found a lower form or pair at about one site in five, as their records say. Other guests had that search only in a few roomy hosts. About 600 of the searched sites also had a wider search in VASP, which led to a still lower form or pair at about 4% of them, so some of the rest probably have one too.", "lab check": "This method passed its lab check on elemental metals. The main method differed from the measured residual resistivities of 67 solutes and vacancies, in 12 elemental metals, by 30% on average, where our limit for passing is 35%. The 6 vacancies were off by a factor of 1.6 on average (5 too high), and the 12 solutes in cobalt by a factor of 1.6 on average (11 too low). The worst was a magnetic solute, too low by a factor of 4.9 in r²SCAN, but within a quarter in three other functionals. The main method differed from 6 less certain values, among them Ru's only two, by a factor of 2.3 on average. We found no measurement for Rh, Ir or a compound.", "host": {"formula": "Ru2Al3", "structure": "Os2Al3 type", "space group": "I4/mmm (139)", "a, b and c in r²SCAN, Å": [3.077, 3.077, 14.289]}, "defects": [{"defect": "Ti on the Al site 2a", "the added resistivity in the dilute limit, in µΩ·cm per at.%, as a mean over directions": {"r²SCAN": 24.8, "PBEsol": 23.9, "RPBE": 24.5, "LAK": 25.8}, "the methods' range, as % of their mean": 8, "that resistivity along each axis, in r²SCAN": {"a": 17.9, "c": 38.5}, "that resistivity from the small cell, in r²SCAN": {"relaxed": 24.6, "with the host's atoms left on their sites": 23.8}, "the relaxed defect, in r²SCAN": {"nearest atoms' distances from it, Å (and those of their sites in the perfect crystal)": ["8 Ru at 2.66 (2.65)", "2 Al at 2.80 (2.77)", "4 Al at 3.06 (3.08)"], "largest move of a host atom, Å": 0.03, "swelling of the crystal at a fixed number of sites, Å³, from the stress": 2.3, "Bader charge, e": 1.5, "host atoms' median Bader charges, e": {"Ru": -2.96}}, "search": {"starts": 1}}, {"defect": "Ti on the Al site 4e", "the added resistivity in the dilute limit, in µΩ·cm per at.%, as a mean over directions": {"r²SCAN": 12.4, "PBEsol": 12.6, "RPBE": 12.6, "LAK": 12.2}, "the methods' range, as % of their mean": 3, "that resistivity along each axis, in r²SCAN": {"a": 4.95, "c": 27.4}, "that resistivity from the small cell, in r²SCAN": {"relaxed": 12.8, "with the host's atoms left on their sites": 12.6}, "the relaxed defect, in r²SCAN": {"nearest atoms' distances from it, Å (and those of their sites in the perfect crystal)": ["4 Ru at 2.51 (2.50)", "4 Al at 2.76 (2.71)", "1 Al at 2.80 (2.75)", "1 Ru at 2.86 (2.88)", "4 Al at 3.07 (3.08)"], "largest move of a host atom, Å": 0.05, "swelling of the crystal at a fixed number of sites, Å³, from the stress": 2.9, "Bader charge, e": 1.37, "host atoms' median Bader charges, e": {"Ru": -2.96}}, "search": {"starts": 1}}, {"defect": "Ti on the Ru site", "the added resistivity in the dilute limit, in µΩ·cm per at.%, as a mean over directions": {"r²SCAN": 28.1, "PBEsol": 28.7, "RPBE": 28.8, "LAK": 28.6}, "the methods' range, as % of their mean": 2, "that resistivity along each axis, in r²SCAN": {"a": 19.5, "c": 45.2}, "that resistivity from the small cell, in r²SCAN": {"relaxed": 26.5, "with the host's atoms left on their sites": 27.4}, "the relaxed defect, in r²SCAN": {"nearest atoms' distances from it, Å (and those of their sites in the perfect crystal)": ["1 Ru at 2.53 (2.76)", "4 Al at 2.70 (2.51)", "4 Al at 2.72 (2.65)", "4 Ru at 3.00 (3.09)", "1 Al at 3.17 (3.12)"], "largest move of a host atom, Å": 0.23, "distance from the site's middle, Å": 0.26, "swelling of the crystal at a fixed number of sites, Å³, from the stress": 5.7}, "search": {"starts": 1}}], "where it sits": {"about": "Each place's energy over the lowest one's, in eV, with any host atom that it replaces returned to the crystal. Vibrations are left out, and this doesn't say how much dissolves. The energies depend on the host's chemical potentials, and are given at the two outer bounds, where one of its own point defects costs nothing. A compound that forms a second phase first can stop an eV or more short of either. A functional is left out if those defects lack it, or if in it they would form by themselves. A place that is lowest at both bounds is lowest at any composition, and otherwise these don't settle it.", "at the bound that is rich in Ru": {"on the Al site 2a": {"r²SCAN": 0.0, "PBEsol": 0.0, "RPBE": 0.0}, "on the Al site 4e": {"r²SCAN": 0.23, "PBEsol": 0.19, "RPBE": 0.18}, "on the Ru site": {"r²SCAN": 3.64, "PBEsol": 3.66, "RPBE": 3.48}}, "at the bound that is rich in Al": {"on the Al site 2a": {"r²SCAN": 0.0, "PBEsol": 0.0, "RPBE": 0.0}, "on the Al site 4e": {"r²SCAN": 0.23, "PBEsol": 0.19, "RPBE": 0.18}, "on the Ru site": {"r²SCAN": 0.09, "PBEsol": 0.02, "RPBE": 0.02}}, "halfway between those": {"on the Al site 2a": {"r²SCAN": 0.0, "PBEsol": 0.0, "RPBE": 0.0}, "on the Al site 4e": {"r²SCAN": 0.23, "PBEsol": 0.19, "RPBE": 0.18}, "on the Ru site": {"r²SCAN": 1.86, "PBEsol": 1.84, "RPBE": 1.75}}}, "series": ["The resistivity of Ti in place of an atom in conductors for wiring", "The resistivity of foreign atoms on the Al site 2a of Ru2Al3", "The resistivity of foreign atoms on the Al site 4e of Ru2Al3", "The resistivity of foreign atoms on the Ru site of Ru2Al3"], "structures, in r²SCAN": {"crystal": {"primitive vectors, Å": [[0.0, -3.0769, 0.0], [-3.0769, 0.0, 0.0], [1.5385, -1.5385, -7.1445]], "atoms, Å": ["Al 0 0 0", "Al 0 -3.0769 -2.7707", "Al -1.5385 -1.5385 -4.3738", "Ru 0 -3.0769 -5.6326", "Ru -1.5385 -1.5385 -1.5119"], "supercell, in primitive vectors": [[-1, 1, 2], [4, 3, -1], [-3, 3, -1]]}, "Ti on the Al site 2a": {"place in the crystal, Å": [0.0, 0.0, 0.0], "nearest atoms, from there": ["Ti 0 0 0", "Ru -1.545 -1.545 1.525", "Ru -1.545 -1.545 -1.525", "Ru 1.545 -1.545 -1.525", "Ru 1.545 1.545 1.525", "Ru 1.545 1.545 -1.525", "Ru -1.545 1.545 1.525", "Ru -1.545 1.545 -1.525", "Ru 1.545 -1.545 1.525", "Al 0 0 -2.805", "Al 0 0 2.805", "Al 0 -3.059 0", "Al -3.059 0 0", "Al 3.059 0 0", "Al 0 3.059 0", "Al 0 -3.08 2.779", "Al -3.08 0 -2.779", "Al -3.08 0 2.779", "Al 0 -3.08 -2.779", "Al 3.08 0 2.779", "Al 0 3.08 -2.779", "Al 0 3.08 2.779", "Al 3.08 0 -2.779", "Al 3.074 -3.074 0", "Al -3.074 3.074 0", "Al -3.074 -3.074 0", "Al 3.074 3.074 0"]}, "Ti on the Al site 4e": {"place in the crystal, Å": [0.0, -3.077, -2.771], "nearest atoms, from there": ["Ti 0 0 0.02", "Ru 1.535 -1.535 1.273", "Ru -1.535 -1.535 1.273", "Ru -1.535 1.535 1.273", "Ru 1.535 1.535 1.273", "Al 1.566 -1.566 -1.629", "Al -1.566 -1.566 -1.629", "Al -1.566 1.566 -1.629", "Al 1.566 1.566 -1.629", "Al 0 0 2.822", "Ru 0 0 -2.839", "Al 0 -3.074 -0.008", "Al -3.074 0 -0.008", "Al 3.074 0 -0.008", "Al 0 3.074 -0.008", "Al 3.085 0 2.785", "Al 0 -3.085 2.785", "Al 0 3.085 2.785", "Al -3.085 0 2.785", "Ru 0 -3.076 -2.869", "Ru -3.076 0 -2.869", "Ru 3.076 0 -2.869", "Ru 0 3.076 -2.869", "Al 3.088 -3.088 0", "Al -3.088 3.088 0", "Al -3.088 -3.088 0", "Al 3.088 3.088 0"]}, "Ti on the Ru site": {"place in the crystal, Å": [0.0, -3.077, -5.633], "nearest atoms, from there": ["Ti 0 0 -0.26", "Al 1.567 -1.567 1.32", "Al -1.567 -1.567 1.32", "Al -1.567 1.567 1.32", "Al 1.567 1.567 1.32", "Ru 0 0 -2.793", "Al 1.676 1.676 -1.564", "Al 1.676 -1.676 -1.564", "Al -1.676 -1.676 -1.564", "Al -1.676 1.676 -1.564", "Al 0 0 2.905", "Ru 0 -2.993 0", "Ru -2.993 0 0", "Ru 2.993 0 0", "Ru 0 2.993 0", "Al 0 -3.074 2.887", "Al -3.074 0 2.887", "Al 3.074 0 2.887", "Al 0 3.074 2.887", "Ru 0 -3.071 -3.029", "Ru -3.071 0 -3.029", "Ru 3.071 0 -3.029", "Ru 0 3.071 -3.029", "Ru 3.085 -3.085 0.011", "Ru -3.085 3.085 0.011", "Ru -3.085 -3.085 0.011", "Ru 3.085 3.085 0.011"]}}, "run_times": ["r²SCAN relaxation of the perfect crystal in our DFT code (5 atoms): 13 s on 8 vCPUs (AMD EPYC).", "r²SCAN relaxations from several starts, without symmetry, in our DFT code, 3 runs (80 atoms): 412 to 814 s each on 16 vCPUs (AMD EPYC 9R45, Intel Xeon, Intel Xeon 6975P-C).", "r²SCAN search for lower electronic states in our DFT code, 3 runs (80 atoms): 535 to 1,299 s each on 16 vCPUs (AMD EPYC, Intel Xeon, Intel Xeon Platinum 8259CL).", "PBEsol stresses of the perfect crystal, for its volume, in our DFT code (5 atoms): 23 s on 8 vCPUs (AMD EPYC).", "PBEsol search for lower electronic states in our DFT code, 3 runs (80 atoms): 164 to 475 s each on 16 vCPUs (AMD EPYC, AMD EPYC 9R45, Intel Xeon).", "RPBE stresses of the perfect crystal, for its volume, in our DFT code (5 atoms): 24 s on 8 vCPUs (AMD EPYC).", "RPBE search for lower electronic states in our DFT code, 3 runs (80 atoms): 135 to 309 s each on 16 vCPUs (AMD EPYC, AMD EPYC 9R45, Intel Xeon 6975P-C).", "r²SCAN relaxation in our DFT code, 3 runs (245 atoms): 203 to 332 s each on 16 vCPUs (AMD EPYC 9R45, Intel Xeon 6975P-C).", "r²SCAN residual resistivity in our DFT code, 9 runs (80 to 245 atoms): 99 to 515 s each on 16 vCPUs (AMD EPYC, Intel Xeon, Intel Xeon 6975P-C, Intel Xeon Platinum 8259CL).", "PBEsol residual resistivity in our DFT code, 3 runs (245 atoms): 210 to 301 s each on 16 vCPUs (AMD EPYC, AMD EPYC 9R45).", "RPBE residual resistivity in our DFT code, 3 runs (245 atoms): 199 to 973 s each on 16 vCPUs (AMD EPYC, Intel Xeon).", "LAK stresses of the perfect crystal, for its volume, in our DFT code (5 atoms): 39 s on 8 vCPUs (AMD EPYC).", "LAK residual resistivity in our DFT code, 3 runs (245 atoms): 311 to 537 s each on 16 vCPUs (AMD EPYC, Intel Xeon, Intel Xeon 6975P-C).", "r²SCAN single point on the perfect supercell in our DFT code, 2 runs (80 to 245 atoms): 13 to 44 s each on 16 vCPUs (AMD EPYC).", "PBEsol single point on the perfect supercell in our DFT code (245 atoms): 29 s on 16 vCPUs (AMD EPYC).", "RPBE single point on the perfect supercell in our DFT code (245 atoms): 34 s on 16 vCPUs (AMD EPYC).", "r²SCAN stresses of the perfect crystal, for its volume, in our DFT code (5 atoms): 41 s on 8 vCPUs (AMD EPYC)."]}